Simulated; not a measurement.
{"material": "amorphous SiO₂/largely crystalline HfO₂ with an oxide layer of Ba, at 10.9×10¹⁴ cations/cm²", "family": "thinner and thicker dipole layers between amorphous silica and largely crystalline hafnia", "design": {"dopant": "Ba", "codopant": null, "share": 50, "cations": 12}, "added_cations_1e14_per_cm2": {"Ba": 10.88}, "method": "Learned potentials made this structure. NEP89 quenched the two films, and PET-MAD relaxed them, and then, with every mass set to 25 u, melted the middle of the stack at 5000 K, held it at 3200 K for 4.5 ps, cooled it to 1400 K in 9 ps and then to 100 K, and relaxed it. r²SCAN at 500 eV (PAW, Γ point, dipole correction) then relaxed it for up to 12 steps, towards 0.12 eV/Å. Atoms tagged 0 stayed where the potentials put them, and those tagged 2 moved as one body. The undoped stacks' and crystalline oxides' values were calculated beforehand in the DFT code, with the same PAW files. A threshold shift is the vacuum step of a blank, which is the same stack with a layer of HfO₂, less this stack's. The blank's layer has as many cations as this one. What HSE06 adds to the blank is taken from a blank with eight. No cell was tested for whether bonds still join the silica to the hafnia.", "check_against_measurements": "At this dose the method failed its check. With La, Al and Y, mean shifts from the blank were 0.37 V off, where predicting no shift gives 0.29, though the three came out in the measured order. From the stack with no layer, which wasn't the check's zero, they were 0.20 V off. The measured values were interpolated or scaled from other doses, and the other elements and quantities are unchecked at this one. No measured shift was compared for Ba.", "limits": "There is no silicon channel, gate metal or fixed charge, and the layer was put at the interface by hand. The potentials have no explicit long-range electrostatics. PET-MAD's energies favour large dipoles more than r²SCAN's do, so it probably exaggerates differences between layers. The slab's free faces can set its gap. The melt's height is fixed by an assumed volume for each oxide, which the added thickness mostly repeats.", "note": "This is one small glass. Its step scatters from glass to glass by 0.6 to 1.2 V, depending on the layer, so only the mean of many is a prediction. A state's shares are as the DFT code divides it among the atoms, and another division would give other shares.", "zero_of_the_shifts": "The blank only adds HfO₂ to HfO₂, which should shift nothing, yet its vacuum step lies 0.41 ± 0.05 V from that of the stack with no layer, for an unknown cause. So the zero of these shifts is unsure by about that much, and those from the blank were mostly more negative than the measured ones.", "threshold_shift_of_all_cells_V": {"mean": -1.905, "standard_error": 0.092, "cells": 128, "mean_from_the_stack_with_no_layer": -1.495}, "r2SCAN": {"vacuum_step_hafnia_less_silica_eV": 1.069, "slab_gap_eV": 2.538, "highest_filled_state_shares": {"Si": 0.0, "O": 0.94, "Hf": 0.02, "Ba": 0.04}, "lowest_empty_state_shares": {"Si": 0.18, "O": 0.68, "Hf": 0.0, "Ba": 0.14}, "threshold_shift_V": -2.584, "largest_force_left_eV_per_angstrom": 0.105, "dopants": {"Ba": {"effective_coordination_number": 4.78, "oxygen_bond_angstrom": 2.611, "share_of_its_oxygens_on_Si": 0.43, "share_of_its_oxygens_on_Hf": 0.59}}, "Si_O_Si_bridges": 41, "oxygens_on_one_Si": 14, "O_O_bonds": 0}, "structure_from_the_learned_potentials": {"cell_angstrom": [10.5, 10.5, 31.0], "elements": "Si Si O O O Si O Si Si O O Si O O Si O O O O O O Si O O Si Si Si Si O O O Si O O O O Si O Si O O O O O Si O O O Si O O Si O Si O O Si O O O Si O Si O O O O O Si O Si O Hf O Hf O O O O O O O O O Hf Hf Hf Hf O O O O O O O Hf Hf Hf O O O O O Hf Hf O O O O Hf O Hf O O O Hf O Hf Hf O Hf O O Hf O O O O Hf Hf Hf O Hf O O O O O Hf O Hf O O O O Ba O Ba Ba Ba Ba Ba Ba O Ba Ba O O O Ba O Ba O O O Ba O O", "tags": "110100111011100001001011010000100110001000000011011111000101111100111011111111111121212121222112112221222221222212122122121212212121112121111222111111111111111111111111", "positions_angstrom": [[1.484, 6.231, 13.744], [5.708, 7.525, 9.312], [6.332, 1.3, 5.011], [4.741, 4.794, 12.259], [5.314, 8.679, 8.219], [4.929, 1.329, 5.865], [5.0, 2.648, 10.638], [8.409, 4.247, 10.31], [3.247, 0.658, 13.75], [9.841, 3.925, 6.738], [7.012, 4.693, 11.006], [8.882, 1.301, 11.403], [9.735, 5.21, 10.494], [1.359, 10.039, 5.258], [8.41, 9.022, 7.206], [3.289, 8.158, 5.438], [5.456, 6.79, 6.235], [0.372, 7.339, 14.147], [3.045, 9.826, 7.451], [9.927, 9.384, 6.776], [4.435, 6.617, 9.832], [8.284, 3.799, 7.2], [1.024, 3.509, 11.283], [10.474, 1.084, 10.868], [10.483, 0.13, 5.903], [9.605, 10.031, 17.47], [7.74, 1.018, 5.786], [6.879, 6.454, 6.929], [4.402, 2.863, 5.945], [0.426, 1.409, 6.773], [2.474, 1.667, 10.188], [3.821, 6.833, 6.217], [3.861, 0.31, 5.175], [6.452, 2.831, 12.788], [9.526, 4.009, 18.683], [8.003, 7.577, 6.6], [0.567, 2.962, 7.165], [3.082, 6.84, 7.696], [0.984, 2.265, 10.216], [7.867, 2.301, 6.772], [8.279, 9.181, 8.798], [9.19, 0.723, 5.032], [6.716, 6.516, 8.548], [3.444, 5.372, 5.591], [4.472, 10.071, 8.224], [1.948, 3.514, 6.59], [0.383, 9.164, 18.1], [4.396, 0.086, 9.766], [2.856, 9.693, 5.821], [2.948, 6.904, 13.921], [8.704, 2.814, 10.951], [3.352, 5.787, 8.886], [6.456, 8.322, 10.538], [7.601, 2.375, 13.872], [8.104, 3.951, 8.792], [0.556, 2.949, 8.783], [3.469, 4.04, 6.54], [4.055, 10.031, 14.577], [7.447, 10.14, 6.568], [6.261, 9.435, 17.933], [5.764, 3.76, 11.638], [3.949, 0.775, 12.231], [0.851, 5.076, 10.849], [1.166, 6.072, 12.07], [3.98, 4.497, 8.046], [5.157, 0.792, 7.399], [1.96, 5.458, 9.688], [7.866, 0.216, 10.781], [3.998, 1.358, 10.722], [7.414, 4.981, 6.504], [7.949, 9.109, 10.388], [8.965, 8.404, 11.366], [7.846, 6.681, 21.826], [0.709, 7.768, 20.212], [7.561, 1.285, 21.766], [5.728, 3.502, 18.338], [9.313, 0.121, 21.746], [7.341, 5.053, 20.754], [0.605, 5.137, 20.447], [10.193, 0.733, 16.532], [6.0, 2.546, 22.265], [9.344, 2.605, 22.325], [2.397, 9.518, 25.98], [5.924, 7.532, 22.18], [2.394, 2.834, 24.455], [2.43, 3.936, 20.655], [5.894, 8.083, 24.46], [9.771, 9.243, 20.375], [4.145, 6.68, 23.974], [7.673, 2.516, 20.224], [9.396, 9.514, 25.985], [7.644, 9.202, 24.168], [2.394, 1.458, 25.927], [9.52, 7.967, 22.296], [2.328, 4.19, 18.651], [4.147, 0.169, 25.552], [2.298, 8.866, 19.167], [9.311, 3.962, 20.627], [2.395, 6.708, 25.93], [0.645, 9.201, 24.164], [0.648, 6.68, 23.973], [2.994, 10.341, 18.089], [0.645, 3.951, 24.162], [5.895, 2.835, 24.455], [7.646, 0.167, 25.553], [2.392, 4.266, 25.981], [7.643, 6.682, 23.974], [4.101, 8.266, 20.188], [4.144, 1.43, 23.971], [7.645, 5.418, 25.553], [0.647, 1.43, 23.969], [9.395, 2.834, 24.454], [2.461, 5.439, 22.086], [5.896, 4.263, 25.984], [8.06, 8.02, 20.22], [4.144, 5.418, 25.555], [7.646, 1.43, 23.97], [6.146, 8.668, 19.702], [0.646, 5.417, 25.552], [9.395, 6.705, 25.927], [0.522, 1.368, 21.874], [4.145, 3.952, 24.166], [2.414, 7.964, 22.358], [9.395, 8.084, 24.459], [1.221, 10.389, 20.606], [4.148, 9.204, 24.163], [9.395, 1.454, 25.923], [0.576, 2.66, 20.408], [2.396, 8.084, 24.457], [5.786, 3.587, 20.318], [0.646, 0.169, 25.551], [6.397, 10.343, 20.943], [4.0, 6.799, 21.82], [3.978, 2.606, 20.288], [5.894, 9.512, 25.989], [6.279, 6.964, 18.513], [9.396, 4.264, 25.982], [2.219, 2.505, 22.339], [7.217, 7.658, 16.883], [8.571, 3.611, 14.263], [0.688, 6.542, 21.872], [5.896, 1.452, 25.922], [7.646, 3.952, 24.165], [5.892, 6.703, 25.93], [1.408, 4.793, 14.448], [1.35, 1.847, 18.232], [6.275, 7.319, 15.169], [8.536, 6.175, 14.046], [0.798, 8.903, 11.897], [4.226, 5.655, 17.951], [5.13, 0.859, 16.892], [1.835, 8.963, 15.771], [3.958, 0.483, 21.663], [1.708, 0.15, 13.507], [0.258, 6.067, 18.035], [0.44, 2.332, 14.365], [6.884, 1.763, 15.142], [4.446, 5.224, 20.56], [2.498, 7.493, 17.799], [5.049, 8.122, 13.188], [8.959, 10.463, 18.908], [4.063, 4.381, 14.505], [8.422, 6.113, 16.562], [3.182, 2.06, 14.559], [8.713, 8.991, 16.605], [7.876, 3.477, 17.104], [9.413, 5.443, 22.148], [8.68, 1.31, 13.021]]}, "structure_after_r2SCAN": {"cell_angstrom": [10.5, 10.5, 31.0], "elements": "Si Si O O O Si O Si Si O O Si O O Si O O O O O O Si O O Si Si Si Si O O O Si O O O O Si O Si O O O O O Si O O O Si O O Si O Si O O Si O O O Si O Si O O O O O Si O Si O Hf O Hf O O O O O O O O O Hf Hf Hf Hf O O O O O O O Hf Hf Hf O O O O O Hf Hf O O O O Hf O Hf O O O Hf O Hf Hf O Hf O O Hf O O O O Hf Hf Hf O Hf O O O O O Hf O Hf O O O O Ba O Ba Ba Ba Ba Ba Ba O Ba Ba O O O Ba O Ba O O O Ba O O", "tags": "110100111011100001001011010000100110001000000011011111000101111100111011111111111121212121222112112221222221222212122122121212212121112121111222111111111111111111111111", "positions_angstrom": [[1.656, 6.324, 13.665], [5.725, 7.533, 9.324], [6.332, 1.3, 5.011], [4.783, 4.627, 12.256], [5.314, 8.679, 8.219], [4.929, 1.329, 5.865], [5.11, 2.642, 10.481], [8.458, 4.213, 10.311], [3.343, 0.769, 13.685], [9.841, 3.925, 6.738], [7.08, 4.653, 11.028], [8.986, 1.267, 11.364], [9.779, 5.186, 10.478], [1.359, 10.039, 5.258], [8.41, 9.022, 7.206], [3.289, 8.158, 5.438], [5.456, 6.79, 6.235], [0.597, 7.499, 14.003], [3.045, 9.826, 7.451], [9.927, 9.384, 6.776], [4.443, 6.63, 9.825], [8.284, 3.799, 7.2], [1.076, 3.495, 11.274], [10.567, 1.044, 10.794], [10.483, 0.13, 5.903], [9.947, 10.086, 17.359], [7.74, 1.018, 5.786], [6.879, 6.454, 6.929], [4.402, 2.863, 5.945], [0.426, 1.409, 6.773], [2.552, 1.733, 10.081], [3.821, 6.833, 6.217], [3.861, 0.31, 5.175], [6.566, 2.638, 12.629], [10.024, 3.936, 18.403], [8.003, 7.577, 6.6], [0.567, 2.962, 7.165], [3.082, 6.84, 7.696], [1.042, 2.265, 10.195], [7.867, 2.301, 6.772], [8.279, 9.181, 8.798], [9.19, 0.723, 5.032], [6.716, 6.516, 8.548], [3.444, 5.372, 5.591], [4.472, 10.071, 8.224], [1.948, 3.514, 6.59], [0.755, 9.251, 17.99], [4.394, 0.065, 9.758], [2.856, 9.693, 5.821], [3.146, 6.942, 13.747], [8.812, 2.762, 10.863], [3.367, 5.786, 8.891], [6.498, 8.319, 10.534], [7.73, 2.368, 13.756], [8.104, 3.951, 8.792], [0.556, 2.949, 8.783], [3.469, 4.04, 6.54], [4.192, 10.17, 14.498], [7.447, 10.14, 6.568], [6.659, 9.418, 17.772], [5.837, 3.665, 11.6], [4.038, 0.914, 12.172], [0.892, 5.06, 10.838], [1.226, 6.07, 12.025], [3.98, 4.497, 8.046], [5.157, 0.792, 7.399], [1.973, 5.437, 9.65], [7.939, 0.192, 10.77], [4.063, 1.41, 10.652], [7.414, 4.981, 6.504], [8.006, 9.087, 10.397], [9.04, 8.362, 11.335], [8.33, 6.623, 21.594], [1.161, 7.702, 19.964], [8.045, 1.253, 21.531], [6.145, 3.527, 18.108], [9.78, 0.084, 21.544], [7.823, 5.013, 20.497], [1.094, 5.072, 20.2], [10.483, 0.807, 16.412], [6.478, 2.51, 22.018], [9.817, 2.571, 22.067], [2.882, 9.462, 25.739], [6.407, 7.485, 21.902], [2.88, 2.778, 24.214], [2.916, 3.873, 20.42], [6.379, 8.027, 24.219], [10.227, 9.195, 20.183], [4.63, 6.624, 23.733], [8.139, 2.476, 19.969], [9.881, 9.459, 25.744], [8.13, 9.146, 23.927], [2.879, 1.402, 25.686], [10.01, 7.91, 22.054], [2.825, 4.171, 18.395], [4.632, 0.113, 25.311], [2.737, 8.847, 19.018], [9.798, 3.906, 20.375], [2.88, 6.653, 25.689], [1.13, 9.146, 23.924], [1.133, 6.625, 23.732], [3.385, 10.348, 17.958], [1.13, 3.896, 23.921], [6.38, 2.779, 24.214], [8.131, 0.112, 25.312], [2.878, 4.211, 25.74], [8.129, 6.626, 23.733], [4.56, 8.18, 19.938], [4.629, 1.375, 23.73], [8.131, 5.362, 25.312], [1.133, 1.374, 23.728], [9.88, 2.778, 24.213], [2.936, 5.378, 21.845], [6.382, 4.207, 25.743], [8.534, 7.978, 20.013], [4.63, 5.362, 25.314], [8.132, 1.374, 23.729], [6.618, 8.627, 19.546], [1.131, 5.362, 25.311], [9.881, 6.649, 25.686], [0.992, 1.319, 21.645], [4.631, 3.896, 23.926], [2.892, 7.908, 22.104], [9.88, 8.028, 24.218], [1.706, 10.306, 20.455], [4.633, 9.149, 23.922], [9.88, 1.398, 25.682], [1.051, 2.592, 20.156], [2.881, 8.029, 24.216], [6.266, 3.551, 20.103], [1.131, 0.113, 25.31], [6.854, 10.31, 20.734], [4.473, 6.742, 21.608], [4.466, 2.532, 20.021], [6.38, 9.456, 25.748], [6.804, 6.937, 18.32], [9.881, 4.209, 25.741], [2.698, 2.465, 22.081], [7.626, 7.714, 16.697], [8.659, 3.665, 14.005], [1.168, 6.483, 21.631], [6.381, 1.396, 25.681], [8.131, 3.896, 23.924], [6.378, 6.648, 25.689], [1.517, 4.932, 14.45], [1.767, 1.893, 17.957], [6.598, 7.352, 15.03], [8.778, 6.245, 13.816], [0.942, 8.948, 11.84], [4.682, 5.751, 17.835], [5.504, 0.986, 17.025], [2.06, 9.046, 15.685], [4.421, 0.446, 21.448], [1.826, 0.222, 13.4], [0.706, 6.042, 17.797], [0.539, 2.389, 14.335], [7.093, 1.796, 15.079], [4.93, 5.158, 20.359], [2.885, 7.532, 17.571], [5.268, 8.296, 13.238], [9.287, 10.452, 18.796], [4.153, 4.454, 14.561], [8.837, 6.179, 16.298], [3.222, 2.162, 14.49], [9.13, 9.036, 16.438], [8.258, 3.61, 16.89], [9.897, 5.382, 21.887], [8.834, 1.274, 12.974]]}, "run_times": ["melt and quench of 2 cells with the learned potential PET-MAD, 64 runs (168 atoms): 2,013 to 5,289 s each on 4 vCPUs (AMD EPYC, Intel Xeon).", "r²SCAN relaxation, 127 runs (168 atoms): 137 to 1,746 s each on 16 vCPUs (AMD EPYC, Intel Xeon).", "HSE06 single point, 4 runs (168 atoms): 495 to 1,125 s each on 16 vCPUs (AMD EPYC, Intel Xeon).", "r²SCAN relaxation (168 atoms): 643 s on 16 vCPUs (AMD EPYC)."]}